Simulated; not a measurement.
{"formula": "SrGa2O4", "space_group": "P2_1/c", "property": "pair of antisites", "of": {"defect": "Ga and Sr on each other's sites", "charge": 0}, "method": {"name": "r²SCAN supercell, relaxed in a fixed cell", "program": "dft", "known_error": "It wasn't checked against measurement; in our tests larger cells changed it by up to 0.52 eV, and may change it by more where the two atoms aren't neighbours or leave their sites."}, "notes": ["Only the neutral defect was calculated, though in a crystal with a gap a charged one may cost less.", "An element's sites are numbered in the order in which the structure lists them.", "The remaining notes are on the crystal's structure and ground state.", "The gap in r²SCAN is typically 20 to 30% too narrow, by our tests."], "structure": {"cell": {"a": 8.119, "b": 10.752, "c": 12.002, "beta": 131.05}, "sites": [["Sr", "4e", 0.2035, 0.1532, 0.1994], ["Sr", "4e", 0.2208, 0.6089, 0.2256], ["Ga", "4e", 0.1683, 0.1144, 0.905], ["Ga", "4e", 0.2585, 0.6142, 0.9296], ["Ga", "4e", 0.3486, 0.1371, 0.5677], ["Ga", "4e", 0.4025, 0.6348, 0.593], ["O", "4e", 0.0829, 0.5353, 0.7498], ["O", "4e", 0.1056, 0.2413, 0.4542], ["O", "4e", 0.1852, 0.7164, 0.4163], ["O", "4e", 0.2449, 0.5197, 0.0524], ["O", "4e", 0.3165, 0.0266, 0.0794], ["O", "4e", 0.3144, 0.1165, 0.8355], ["O", "4e", 0.4524, 0.135, 0.472], ["O", "4e", 0.4637, 0.7176, 0.7516]], "relaxed_in": "r²SCAN", "starting_structure": "a calculated one from the Materials Project"}, "values": {"energy_to_exchange_two_nearby_atoms_eV": null}, "ground_state": {"method": "r²SCAN", "program": "dft", "energy_above_hull_meV_per_atom": 0, "magnetic_order": "none"}, "notes_on_the_results": {"notes": ["Its energy isn't settled. Of the 54 atoms over 5.0 Å away, it moves 3 by more than the 0.5 Å that is allowed. The largest such move is O's 0.73 Å, so the supercell may be too small for it, or the crystal unstable. In a supercell of 112 atoms that repeats every 12.0 Å, the calculation gave 3.97 eV for the exchange of Ga1–Sr1 (3.38 Å). A lone swap's energy in this crystal may be very different, so nothing here counts as a value. A learned potential (PET-OMat) gave DFT its first guess."]}, "run_times": {"this_property": ["The learned potential PET-OMat, relaxations of a supercell with an antisite pair (112 atoms, 22 defect positions): 4.6 min on 16 vCPUs (AMD EPYC).", "r²SCAN relaxation in a fixed cell, 24 runs (112 atoms, 4 k-points): from 29 s (6 steps) to 76 s (10 steps) on 16 vCPUs (AMD EPYC), summing to 18 min.", "r²SCAN single point, 49 runs: from 15 s (56 atoms, 24 k-points) to 72 s (112 atoms, 12 k-points) on 16 vCPUs, summing to 40 min.", "r²SCAN single point (56 atoms, 8 k-points): 25 s on 4 vCPUs (AMD EPYC).", "Together these used 17 vCPU-hours.", "Its runs, timed or not, include those on the perfect crystal."]}}